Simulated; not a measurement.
{"material": "amorphous SiO₂/largely crystalline HfO₂ with an oxide layer of 75% Ta and 25% In", "family": "dipole layers between amorphous silica and largely crystalline hafnia", "design": {"dopant": "In", "codopant": "Ta", "share": 75}, "added_cations_1e14_per_cm2": {"In": 1.81, "Ta": 5.44}, "method": "Learned potentials made this structure. NEP89 quenched the two films, and PET-MAD relaxed them, and then, with every mass set to 25 u, melted the middle of the stack at 5000 K, held it at 3200 K for 4.5 ps, cooled it to 1400 K in 9 ps and then to 100 K, and relaxed it. r²SCAN at 500 eV (PAW, Γ point, dipole correction) then relaxed it for up to 12 steps, towards 0.12 eV/Å. Atoms tagged 0 stayed where the potentials put them, and those tagged 2 moved as one body. The undoped stacks' and crystalline oxides' values were calculated beforehand in the DFT code, with the same PAW files. A threshold shift is the vacuum step of a blank, which is the same stack with a layer of HfO₂, less this stack's.", "check_against_measurements": "This method missed its check: for six elements, differences between mean shifts were 0.32 V off, where 0.25 was allowed and predicting no change gives 0.44. That supports a large change's direction, and not its size. The other quantities are unchecked. No measured shift was compared for In.", "limits": "There is no silicon channel, gate metal or fixed charge, and the layer was put at the interface by hand. The potentials have no explicit long-range electrostatics. PET-MAD's energies favour large dipoles more than r²SCAN's do, so it probably exaggerates differences between layers. The slab's free faces can set its gap. The melt's height is fixed by an assumed volume for each oxide, which the added thickness mostly repeats.", "note": "This is one small glass. Its step scatters from glass to glass by 0.6 to 1.2 V, depending on the layer, so only the mean of many is a prediction. A state's shares are as the DFT code divides it among the atoms, and another division would give other shares.", "zero_of_the_shifts": "The blank only adds HfO₂ to HfO₂, which should shift nothing, yet its vacuum step lies 0.26 ± 0.05 V from that of the stack with no layer, for an unknown cause. So the zero of these shifts is unsure by about that much, and those from the blank were mostly more negative than the measured ones. This layer's mean shift is negative from the blank and positive from the stack with no layer, so the calculation doesn't show which way it moves a threshold.", "threshold_shift_of_all_cells_V": {"mean": -0.148, "standard_error": 0.063, "cells": 125, "mean_from_the_stack_with_no_layer": 0.108}, "r2SCAN": {"vacuum_step_hafnia_less_silica_eV": -2.08, "slab_gap_eV": 2.938, "highest_filled_state_shares": {"Si": 0.04, "O": 0.95, "Hf": 0.0, "Ta": 0.01, "In": 0.0}, "lowest_empty_state_shares": {"Si": 0.01, "O": 0.33, "Hf": 0.02, "Ta": 0.62, "In": 0.01}, "threshold_shift_V": 0.296, "largest_force_left_eV_per_angstrom": 0.058, "dopants": {"In": {"effective_coordination_number": 4.97, "oxygen_bond_angstrom": 2.137, "share_of_its_oxygens_on_Si": 0.09, "share_of_its_oxygens_on_Hf": 0.64}, "Ta": {"effective_coordination_number": 5.27, "oxygen_bond_angstrom": 1.957, "share_of_its_oxygens_on_Si": 0.39, "share_of_its_oxygens_on_Hf": 0.43}}, "Si_O_Si_bridges": 41, "oxygens_on_one_Si": 14, "O_O_bonds": 0}, "structure_from_the_learned_potentials": {"cell_angstrom": [10.5, 10.5, 30.0], "elements": "Si Si Si O O Si O Si O O O O O Si O Si O Si O O O Si O O Si O O O O O Si Si Si O Si Si O Si O O O O Si O Si O O O O O Si Si O O O Si Si O O O Si O O Si O O O O O O O O O O Hf O Hf Hf Hf O O Hf O O O O O O Hf Hf O Hf Hf O O Hf Hf O O Hf Hf Hf O O O Hf O Hf O Hf Hf O O O O O Hf O O Hf O O O O O O O O O O Hf O O O O O Hf O O Hf O O O Hf Ta O Ta O O Ta O In O O O O O In Ta O O O Ta O Ta O O O O O", "tags": "01111111100001010101110111110010001100111110011111000000000100001001011121112222112112211221212212122121211122121112112211112121121122212122222111111111111111111111111111", "positions_angstrom": [[6.223, 4.49, 6.864], [5.07, 4.528, 11.058], [7.487, 3.37, 9.565], [4.814, 5.129, 12.614], [7.77, 2.071, 13.876], [0.752, 5.824, 11.461], [0.808, 4.823, 10.108], [8.942, 9.946, 11.948], [9.834, 5.744, 12.276], [4.187, 0.811, 6.214], [7.568, 8.087, 6.315], [6.368, 3.982, 8.392], [7.666, 4.291, 6.116], [3.438, 5.86, 13.233], [9.73, 7.758, 7.796], [3.539, 2.756, 12.594], [4.166, 2.169, 8.408], [5.043, 8.302, 12.675], [9.373, 4.705, 8.051], [5.058, 2.566, 13.191], [7.078, 10.097, 14.906], [8.259, 0.638, 14.547], [4.89, 8.663, 6.669], [9.089, 0.999, 15.859], [3.55, 0.041, 11.879], [5.081, 5.811, 10.06], [7.317, 6.478, 11.199], [7.778, 0.293, 11.138], [3.679, 10.112, 8.507], [10.27, 10.38, 7.524], [7.579, 0.335, 9.503], [9.988, 9.17, 8.538], [6.169, 7.696, 7.124], [6.127, 0.39, 8.689], [6.166, 7.095, 10.236], [0.609, 8.431, 14.949], [9.416, 6.224, 5.767], [9.2, 7.764, 6.262], [9.036, 3.697, 10.078], [2.066, 5.546, 12.402], [8.418, 8.452, 12.12], [10.422, 9.899, 11.296], [1.109, 8.934, 10.763], [8.571, 9.499, 9.215], [10.389, 3.931, 9.063], [3.731, 7.426, 13.059], [7.926, 1.861, 9.074], [6.454, 3.624, 10.87], [0.914, 7.371, 11.036], [4.517, 9.831, 12.968], [9.216, 4.729, 6.42], [3.746, 9.859, 6.887], [6.428, 7.874, 8.748], [5.076, 3.48, 6.259], [2.205, 9.547, 6.346], [0.645, 10.102, 6.191], [0.906, 2.618, 6.521], [0.977, 9.071, 9.158], [0.717, 1.18, 5.719], [3.78, 3.482, 11.129], [3.995, 2.358, 6.788], [5.842, 6.102, 6.826], [2.51, 2.918, 6.395], [4.596, 0.791, 9.17], [4.481, 0.742, 10.748], [0.59, 2.769, 8.141], [10.373, 3.712, 5.844], [2.521, 9.485, 11.27], [10.183, 8.895, 5.496], [1.837, 5.214, 16.882], [5.364, 8.249, 11.083], [3.494, 5.505, 14.874], [9.804, 4.691, 22.682], [8.026, 0.753, 20.875], [10.005, 2.171, 17.093], [9.61, 5.939, 18.805], [1.056, 0.556, 22.975], [6.304, 8.464, 24.072], [2.8, 3.218, 24.074], [6.304, 9.938, 22.683], [6.036, 3.112, 18.522], [9.696, 1.988, 20.36], [6.304, 1.966, 22.49], [1.081, 1.27, 20.765], [2.952, 8.986, 17.265], [4.552, 1.921, 24.447], [1.054, 1.926, 24.447], [3.626, 1.572, 18.575], [4.571, 4.607, 19.136], [9.804, 3.22, 24.075], [2.806, 9.941, 22.689], [9.642, 7.271, 20.345], [6.301, 3.216, 24.074], [7.391, 8.704, 17.318], [1.054, 7.174, 24.448], [9.807, 8.469, 24.076], [4.269, 10.07, 18.762], [2.804, 1.968, 22.489], [4.51, 6.032, 20.846], [4.554, 0.554, 22.974], [4.552, 5.803, 22.968], [6.284, 1.943, 20.346], [6.307, 7.214, 22.485], [2.663, 3.501, 13.738], [8.05, 1.921, 24.446], [8.104, 4.54, 18.773], [8.611, 3.606, 17.155], [2.919, 2.148, 20.408], [8.055, 7.171, 24.441], [1.053, 5.808, 22.972], [6.328, 7.102, 20.38], [1.05, 4.368, 24.501], [7.991, 3.237, 20.282], [1.085, 6.222, 20.766], [0.973, 2.977, 15.955], [4.553, 4.362, 24.496], [1.097, 5.181, 18.76], [2.472, 9.364, 19.704], [9.81, 1.97, 22.491], [2.805, 8.467, 24.074], [3.995, 3.875, 17.203], [3.575, 6.317, 18.544], [4.885, 8.415, 19.787], [7.849, 8.375, 20.221], [8.052, 4.364, 24.497], [8.092, 5.973, 20.879], [9.806, 9.941, 22.688], [6.171, 0.548, 18.814], [4.71, 3.271, 20.679], [6.303, 4.688, 22.682], [2.916, 7.422, 20.178], [6.08, 3.02, 15.759], [4.556, 7.169, 24.441], [2.803, 7.218, 22.488], [9.815, 7.22, 22.488], [2.534, 4.001, 19.611], [8.053, 5.803, 22.97], [1.394, 7.301, 18.609], [2.801, 4.69, 22.686], [8.054, 0.553, 22.974], [4.556, 9.611, 24.499], [8.053, 9.613, 24.5], [1.056, 9.616, 24.504], [3.211, 6.963, 16.528], [6.768, 8.292, 15.605], [9.274, 1.052, 18.64], [0.993, 9.231, 18.115], [1.317, 9.852, 14.524], [4.752, 0.218, 16.76], [8.396, 6.804, 13.042], [4.484, 0.695, 20.81], [2.652, 0.137, 15.796], [5.067, 7.577, 16.093], [10.11, 9.071, 19.424], [0.091, 8.684, 16.554], [6.296, 7.854, 13.562], [6.382, 5.692, 18.886], [8.012, 9.924, 18.843], [2.602, 3.796, 15.66], [7.99, 7.018, 15.064], [1.859, 7.441, 15.237], [2.804, 1.317, 12.525], [5.017, 2.106, 17.104], [3.498, 2.044, 15.745], [6.546, 3.417, 13.974], [9.206, 0.109, 13.382], [10.048, 7.781, 13.948], [7.434, 4.982, 13.581], [1.178, 0.53, 17.473], [10.451, 3.422, 19.036]]}, "structure_after_r2SCAN": {"cell_angstrom": [10.5, 10.5, 30.0], "elements": "Si Si Si O O Si O Si O O O O O Si O Si O Si O O O Si O O Si O O O O O Si Si Si O Si Si O Si O O O O Si O Si O O O O O Si Si O O O Si Si O O O Si O O Si O O O O O O O O O O Hf O Hf Hf Hf O O Hf O O O O O O Hf Hf O Hf Hf O O Hf Hf O O Hf Hf Hf O O O Hf O Hf O Hf Hf O O O O O Hf O O Hf O O O O O O O O O O Hf O O O O O Hf O O Hf O O O Hf Ta O Ta O O Ta O In O O O O O In Ta O O O Ta O Ta O O O O O", "tags": "01111111100001010101110111110010001100111110011111000000000100001001011121112222112112211221212212122121211122121112112211112121121122212122222111111111111111111111111111", "positions_angstrom": [[6.223, 4.49, 6.864], [5.047, 4.519, 10.935], [7.501, 3.361, 9.538], [4.837, 5.098, 12.503], [7.711, 2.022, 13.58], [0.744, 5.844, 11.386], [0.821, 4.845, 10.052], [8.938, 9.902, 11.856], [9.84, 5.689, 12.2], [4.187, 0.811, 6.214], [7.568, 8.087, 6.315], [6.368, 3.982, 8.392], [7.666, 4.291, 6.116], [3.466, 5.872, 13.086], [9.73, 7.758, 7.796], [3.475, 2.758, 12.422], [4.166, 2.169, 8.408], [5.044, 8.36, 12.585], [9.373, 4.705, 8.051], [4.966, 2.518, 13.029], [6.967, 10.137, 14.81], [8.148, 0.643, 14.38], [4.89, 8.663, 6.669], [8.953, 1.095, 15.677], [3.508, 0.051, 11.833], [5.052, 5.821, 9.975], [7.264, 6.422, 11.141], [7.77, 0.305, 11.11], [3.679, 10.112, 8.507], [10.27, 10.38, 7.524], [7.581, 0.338, 9.479], [9.988, 9.17, 8.538], [6.169, 7.696, 7.124], [6.127, 0.39, 8.689], [6.141, 7.092, 10.19], [0.585, 8.472, 14.71], [9.416, 6.224, 5.767], [9.2, 7.764, 6.262], [9.041, 3.685, 10.078], [2.105, 5.607, 12.255], [8.458, 8.383, 11.867], [10.447, 9.968, 11.272], [1.096, 8.953, 10.752], [8.571, 9.499, 9.215], [10.389, 3.931, 9.063], [3.784, 7.43, 12.969], [7.938, 1.861, 9.032], [6.446, 3.605, 10.85], [0.836, 7.404, 11.018], [4.468, 9.861, 12.943], [9.216, 4.729, 6.42], [3.746, 9.859, 6.887], [6.428, 7.874, 8.748], [5.076, 3.48, 6.259], [2.205, 9.547, 6.346], [0.645, 10.102, 6.191], [0.906, 2.618, 6.521], [0.977, 9.071, 9.158], [0.717, 1.18, 5.719], [3.738, 3.506, 10.974], [3.995, 2.358, 6.788], [5.842, 6.102, 6.826], [2.51, 2.918, 6.395], [4.596, 0.791, 9.17], [4.483, 0.753, 10.746], [0.59, 2.769, 8.141], [10.373, 3.712, 5.844], [2.537, 9.445, 11.233], [10.183, 8.895, 5.496], [1.801, 5.276, 16.637], [5.351, 8.275, 11.003], [3.504, 5.523, 14.709], [9.79, 4.784, 22.362], [8.004, 0.839, 20.556], [9.949, 2.287, 16.807], [9.595, 6.03, 18.497], [1.041, 0.649, 22.655], [6.29, 8.558, 23.752], [2.786, 3.311, 23.754], [6.29, 10.031, 22.363], [6.008, 3.198, 18.234], [9.682, 2.095, 20.054], [6.289, 2.059, 22.17], [1.061, 1.346, 20.46], [2.904, 9.032, 16.984], [4.538, 2.014, 24.127], [1.039, 2.019, 24.127], [3.619, 1.63, 18.283], [4.543, 4.677, 18.851], [9.789, 3.313, 23.755], [2.791, 10.034, 22.369], [9.637, 7.365, 20.022], [6.286, 3.31, 23.754], [7.352, 8.7, 17.17], [1.039, 7.267, 24.128], [9.792, 8.562, 23.756], [4.257, 10.134, 18.44], [2.79, 2.062, 22.169], [4.504, 6.121, 20.541], [4.539, 0.648, 22.654], [4.537, 5.896, 22.648], [6.262, 2.034, 20.025], [6.292, 7.308, 22.165], [2.599, 3.564, 13.518], [8.035, 2.015, 24.126], [8.078, 4.648, 18.489], [8.571, 3.714, 16.876], [2.898, 2.21, 20.09], [8.04, 7.265, 24.121], [1.038, 5.901, 22.652], [6.317, 7.198, 20.052], [1.035, 4.462, 24.181], [7.966, 3.323, 19.978], [1.066, 6.275, 20.486], [0.902, 3.052, 15.666], [4.538, 4.456, 24.176], [1.079, 5.269, 18.498], [2.462, 9.471, 19.405], [9.795, 2.064, 22.171], [2.79, 8.56, 23.754], [3.977, 3.926, 16.933], [3.496, 6.371, 18.284], [4.856, 8.483, 19.463], [7.843, 8.467, 19.969], [8.038, 4.457, 24.177], [8.079, 6.053, 20.553], [9.792, 10.034, 22.368], [6.156, 0.65, 18.469], [4.684, 3.349, 20.387], [6.288, 4.781, 22.362], [2.893, 7.525, 19.892], [6.082, 3.033, 15.468], [4.541, 7.263, 24.121], [2.788, 7.311, 22.168], [9.8, 7.313, 22.168], [2.503, 4.044, 19.313], [8.038, 5.896, 22.65], [1.342, 7.406, 18.384], [2.786, 4.784, 22.366], [8.039, 0.646, 22.654], [4.541, 9.704, 24.179], [8.038, 9.706, 24.18], [1.042, 9.71, 24.184], [3.162, 7.006, 16.279], [6.748, 8.295, 15.444], [9.29, 1.138, 18.362], [0.98, 9.359, 17.838], [1.309, 9.863, 14.228], [4.7, 0.261, 16.454], [8.405, 6.787, 12.908], [4.49, 0.774, 20.503], [2.67, 0.161, 15.466], [5.04, 7.603, 15.895], [10.087, 9.18, 19.145], [0.075, 8.77, 16.295], [6.335, 7.948, 13.423], [6.343, 5.776, 18.581], [8.01, 10.026, 18.585], [2.555, 3.834, 15.432], [7.976, 7.012, 14.925], [1.815, 7.459, 14.984], [2.704, 1.33, 12.402], [5.012, 2.163, 16.814], [3.454, 2.1, 15.5], [6.524, 3.409, 13.664], [9.134, -0.04, 13.344], [10.004, 7.791, 13.762], [7.459, 4.974, 13.437], [1.185, 0.623, 17.15], [10.417, 3.52, 18.748]]}, "run_times": ["melt and quench of 2 cells with the learned potential PET-MAD, 64 runs (170 atoms): 2,376 to 5,275 s each on 4 vCPUs (AMD EPYC, Intel Xeon).", "r²SCAN relaxation, 128 runs (170 atoms): 103 to 959 s each on 16 vCPUs (AMD EPYC, Intel Xeon).", "HSE06 single point, 4 runs (170 atoms): 453 to 756 s each on 16 vCPUs (AMD EPYC, Intel Xeon)."]}